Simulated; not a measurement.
{"material": "amorphous As₂₉Ag₂₂Ge₁₉Se₃₀", "nominal_atomic_percent": {"Ag": 22.0, "As": 29.0, "Ge": 19.0, "Se": 30.0}, "how_its_cells_were_made": "The learned potential PET-MAD-S 1.6 cooled 6 melts of about 100 atoms (starting temperature 900 to 1100 K) at 7.4 to 8.7 K/ps, under 1 GPa and with its pressure corrected to DFT's, to 45% of their starting temperature, and then to 300 K in a few ps. VASP, in r²SCAN+rVV10 without spin, then relaxed each glass's atoms and volume at 0 K. The melts were cooled under a load, which was chosen to bring six trial glasses near their measured densities. So fast a quench leaves more disorder than a real glass has, and the composition may really crystallise or unmix.", "cell": "Number 2 of 6. One cell's values scatter about the glass's.", "atoms_in_the_cell": {"Ag": 22, "As": 30, "Ge": 19, "Se": 30}, "structure": {"method": "A learned potential's quench, last relaxed in r²SCAN+rVV10 by our DFT code.", "cubic_cell_side_angstrom": 13.331, "positions_angstrom": {"Ag": [[1.1, 12.96, 11.2], [11.84, 12.64, 9.83], [2.77, 2.47, 9.98], [1.12, 13.01, 2.15], [12.19, 0.2, 12.87], [3.22, 2.11, 2.72], [12.83, 6.06, 8.95], [7.43, 11.81, 7.4], [4.08, 9.89, 10.07], [3.96, 7.88, 0.0], [6.89, 1.65, 5.17], [11.46, 5.59, 11.32], [12.44, 2.08, 5.64], [5.24, 12.48, 13.19], [9.46, 6.44, 9.03], [0.08, 6.52, 6.32], [12.29, 3.4, 9.78], [3.92, 5.86, 4.63], [3.77, 1.56, 12.56], [7.79, 6.38, 4.35], [7.09, 7.23, 7.24], [6.13, 7.31, 11.12]], "As": [[1.65, 4.73, 2.78], [8.77, 0.08, 11.28], [11.06, 11.07, 11.71], [13.12, 6.11, 3.78], [7.6, 8.22, 1.16], [8.55, 4.39, 10.17], [1.2, 10.52, 12.77], [4.38, 9.59, 2.68], [13.0, 7.14, 1.41], [6.15, 4.21, 10.15], [2.14, 6.91, 1.62], [11.8, 2.88, 2.11], [7.07, 10.29, 13.23], [6.42, 11.02, 9.82], [6.53, 8.55, 3.39], [10.02, 11.1, 4.62], [4.25, 0.19, 10.34], [7.72, 10.7, 3.75], [8.05, 3.34, 6.78], [0.7, 8.07, 12.16], [4.11, 11.58, 4.21], [6.21, 4.8, 7.74], [10.64, 1.7, 11.45], [9.5, 0.14, 1.01], [6.38, 12.24, 5.03], [9.01, 1.85, 2.72], [9.47, 2.62, 8.66], [8.04, 0.68, 8.96], [9.77, 3.81, 12.28], [11.04, 10.27, 1.41]], "Ge": [[11.12, 4.66, 3.67], [8.63, 11.25, 1.52], [0.31, 3.73, 12.02], [11.12, 12.78, 7.38], [6.18, 3.57, 1.98], [2.74, 1.99, 5.27], [13.24, 4.62, 0.98], [3.25, 12.74, 8.17], [6.11, 1.69, 10.08], [8.53, 3.78, 1.16], [5.03, 10.95, 7.78], [1.59, 6.61, 10.23], [10.02, 4.75, 5.98], [11.91, 8.79, 11.24], [3.98, 3.47, 7.9], [8.95, 9.71, 11.66], [13.29, 10.31, 7.94], [1.36, 0.56, 6.93], [3.4, 7.35, 7.08]], "Se": [[0.91, 10.4, 1.79], [9.53, 5.75, 2.22], [6.63, 1.26, 2.53], [11.37, 8.18, 9.01], [6.14, 6.55, 0.25], [2.45, 4.76, 11.57], [2.78, 8.03, 3.71], [3.61, 10.33, 12.61], [6.04, 4.47, 4.19], [11.6, 12.61, 1.97], [10.13, 7.73, 12.54], [13.28, 12.13, 6.05], [1.37, 8.71, 6.64], [12.17, 4.31, 7.13], [1.79, 11.1, 9.43], [1.12, 1.54, 13.0], [7.7, 8.86, 9.69], [3.86, 12.91, 2.2], [10.14, 0.9, 5.8], [4.19, 3.62, 0.77], [0.42, 1.32, 9.03], [5.21, 8.95, 6.49], [3.84, 7.31, 9.57], [6.84, 1.21, 12.4], [9.53, 7.07, 6.21], [2.38, 4.23, 6.21], [0.33, 1.97, 3.36], [11.05, 9.18, 3.64], [9.8, 10.63, 6.96], [4.74, 1.41, 6.7]]}}, "density": {"method": "The volume that VASP's r²SCAN+rVV10 gave after the learned potential's quench.", "known_error": "It was about 4% under the measured density in 32 chalcogenide glasses and films.", "g_per_cm3": 5.87}, "thermal_conductivity": {"method": "Calculated by the harmonic theory of Allen and Feldman, in r²SCAN+rVV10 without spin, by our plane-wave PAW DFT code. That relaxed the cell's atoms again at its volume, to 0.003 eV/Å, and found its force constants by perturbation theory, at 420 eV and Γ. They were interpolated to 4×4×4 wavevectors, with the long-ranged forces of the Born charges. A mode's diffusivity sums its couplings to the others by the heat flux, and we gave that sum's delta function a Gaussian's standard deviation of 0.4 meV, which is four spacings of the lower half of the modes. The modes have Bose–Einstein statistics, and the structure is frozen at every temperature. Anharmonicity, the long free paths of sound waves, any electrons' heat and a film's interfaces are left out.", "known_error": "It usually reads low, and it failed its check on changes. For about 35 chalcogenide glasses and films at room temperature, it gave a median of about 0.75 of the measured value, and 0.6 to 1.15 for eight in ten. Most bulk selenides read about 0.7, as did Ge₂Sb₂Te₅, the best-measured film, while one laboratory's films and two Te-rich glasses mostly read high. It followed the changes among bulk Ge–Ga–Se glasses, but among like tellurides it did worse than assuming none. Other temperatures are unchecked, and many such glasses soften or crystallise below 600 K.", "at_300_k_w_per_m_k": 0.205, "along_x_y_and_z_at_300_k_w_per_m_k": [0.213, 0.194, 0.207], "by_temperature_w_per_m_k": {"100 K": 0.182, "150 K": 0.195, "200 K": 0.201, "250 K": 0.203, "300 K": 0.205, "400 K": 0.206, "500 K": 0.207, "600 K": 0.207}}, "dielectric_response": {"method": "Perturbation theory in r²SCAN+rVV10 by our DFT code, on one shifted k-point, with the ions' part from the harmonic modes at Γ. One soft mode can dominate that part in a cell.", "known_error": "These weren't checked against measurements, and defect levels in a quenched cell's gap can inflate them. In 99 chalcogenide cells the electronic constant was a median 6% above that of a method in VASP, and the static one 9%. In this cell, the program warned that the k-points may be too few for this response.", "electronic_dielectric_constant": 16.7, "static_dielectric_constant": 24.7, "mean_born_charges_e": {"Ag": 1.11, "As": 0.05, "Ge": 1.91, "Se": -2.07}}, "run_times": ["r²SCAN+rVV10 relaxation, perturbation theory with a field and Allen–Feldman sums in our DFT code (101 atoms): 3,293 s on 16 vCPUs (AMD EPYC)."]}